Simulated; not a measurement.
{"formula": "Ca2Pd3Au4", "space_group": "Fmmm", "property": "electric field gradients and quadrupole couplings", "method": {"name": "r²SCAN", "program": "our DFT code", "known_error": "These runs use's own PAW data, which differ from the ground state's."}, "notes": ["The gradients are for atoms at rest. Vzz is the tensor's principal value of largest size. A coupling is the size of eQVzz/h, for the isotope's tabulated quadrupole moment Q (Stone, IAEA, INDC(NDS)-0833, 2021). A site's number counts its element's sites in the structure's order.", "Spin–orbit coupling is left out, which can move the gradients at and beside Au. In our tests it moved some heavy elements' by next to nothing, and Bi's in Bi₂Se₃ by over half."], "caution": "Some of these results are doubtful; see the notes after them.", "structure": {"cell": {"a": 5.344, "b": 9.274, "c": 13.734}, "sites": [["Ca", "8i", 0, 0, 0.37], ["Pd", "4a", 0, 0, 0], ["Pd", "8e", 0.25, 0.25, 0], ["Au", "16m", 0, 0.1605, 0.1707]], "relaxed_in": "r²SCAN", "starting_structure": "a calculated one from the Alexandria database"}, "values": {"sites": {"Ca": {"Vzz_1e21_V_per_m2": 1.39, "asymmetry": 0.42, "isotope": "43Ca", "quadrupole_coupling_size_MHz": 1.37, "highest_NQR_line_MHz": 0.289}, "Pd1": {"Vzz_1e21_V_per_m2": 8.18, "asymmetry": 0.78, "isotope": "105Pd", "quadrupole_coupling_size_MHz": 131, "highest_NQR_line_MHz": 35.8}, "Pd2": {"Vzz_1e21_V_per_m2": 9.82, "asymmetry": 0.69, "isotope": "105Pd", "quadrupole_coupling_size_MHz": 157, "highest_NQR_line_MHz": 43.7}, "Au": {"Vzz_1e21_V_per_m2": -17.8, "asymmetry": 0.53, "Vzz_axis": "towards a neighbouring Pd", "isotope": "197Au", "quadrupole_coupling_size_MHz": 235, "highest_NQR_line_MHz": 123}}}, "ground_state": {"method": "r²SCAN", "program": "our DFT code", "energy_above_hull_meV_per_atom": 0, "magnetic_order": "none"}, "notes_on_the_results": {"notes": ["By Löwdin's projections in our DFT code, Au's d orbitals hold 9.73 electrons, and dxy + dx²−y² − (dxz + dyz)/2 − dz² is +0.04, with z along the axis of Vzz. These counts move charge from anions to cations, so they compare only between sites with like neighbours, and to about 0.03 electron. A positive imbalance makes Vzz more positive, but uneven p orbitals, which aren't counted, often outweigh it.", "The gradient at Pd1 and Pd2 is what is left of large parts that cancel. In our repeats of gradients over 0.3 × 10²¹ V/m² that passed our other checks, our DFT code's and VASP's sizes differed by over a quarter at 3 of 36 sites of Pd.", "The gradient at Au is less sure than the known error says. Those of linear gold(I) were 11 to 38% too small, and those of square-planar gold(III) up to 1.9 mm/s off, most of all where the measured one is near zero.", "At Ca, Pd1 and Pd2, a coarser mesh of k-points may change the gradient by up to a quarter, or by 0.04 × 10²¹ V/m² where it is small."]}, "run_times": {"this_property": ["Our DFT code, r²SCAN single point with electric field gradients (9 atoms, 2,592 k-points): 75 s on 16 vCPUs (Intel Xeon).", "Our DFT code, r²SCAN single point with electric field gradients on a coarser k-mesh as a check (9 atoms, 1,152 k-points): 66 s on 4 vCPUs (Intel Xeon).", "Our DFT code, r²SCAN single point (9 atoms, 600 k-points): 36 s on 4 vCPUs (AMD EPYC).", "Together these used 27 vCPU-minutes."]}}